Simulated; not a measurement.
{"formula": "TiVO3", "space_group": "R3c", "property": "band gap and magnetic moments under pressure", "method": {"name": "r²SCAN+U (U = 1.4 eV on Ti and 1 eV on V), from cells of slightly less and more volume with the shape and atoms relaxed, at 0 K", "program": "dft", "known_error": "In our tests of r²SCAN on nine mostly stiff crystals without moments, the gap's dE/d ln V was on average 1.0 eV from the measured one and its dE/dP 7 meV per GPa, though a soft crystal's error per GPa can be many times that, and those tests say nothing of a magnet's slopes."}, "notes": ["The remaining notes are on the crystal's structure and ground state.", "In our tests on oxides, the gap in r²SCAN with a U missed measured ones by 0.5 eV on average, and was about as often too wide as too narrow.", "r²SCAN+U can choose the wrong magnetic order, or give one to a crystal that really has none."], "caution": "Some of these results are doubtful; see the notes after them.", "values": {"gap_slope_with_pressure_meV_per_GPa": null, "gap_slope_with_log_volume_eV": null, "least_direct_gap_slope_with_log_volume_eV": null, "log_moment_slope_with_log_volume": 0.54, "hydrostatic_bulk_modulus_GPa": 195}, "structure": {"cell": {"a": 5.079, "c": 13.973}, "sites": [["Ti", "6a", 0, 0, 0], ["V", "6a", 0, 0, 0.2003], ["O", "18b", 0.0122, 0.3689, 0.2685]], "relaxed_in": "r²SCAN+U (U = 1.4 eV on Ti and 1 eV on V)", "starting_structure": "a calculated one from the Materials Project"}, "ground_state": {"method": "r²SCAN+U", "program": "dft", "energy_above_hull_meV_per_atom": 16, "band_gap_eV": 0.78, "magnetic_order": "antiferromagnetic"}, "notes_on_the_results": {"notes": ["With 2% less and more volume (steps of 0.02 in ln V), and the shape and atoms relaxed, in the same magnetic order, the pressure changes by +4.13 and −3.68 GPa, which is a bulk modulus of 195 GPa. Each 1% of volume changes a by 0.33% and c by 0.35%.", "The r²SCAN+U gap changes by −29 meV when squeezed and by +38 meV when stretched. Those make no single slope. The squeezed side alone gives a dE/d ln V of 1.43 eV and the stretched side 1.88, and neither counts as a result.", "The least direct gap changes by 0 meV when squeezed and by +9 meV when stretched. Those make no single slope. The squeezed side alone gives a dE/d ln V of 0.01 eV and the stretched side 0.44, and neither counts as a result.", "The integral of the spin density's size, which is 0.54 μB per atom, changes by −1.09% when squeezed and by +1.08% when stretched, so d ln m/d ln V is 0.54.", "The remaining notes are on the crystal's structure and ground state.", "The crystal lies 16 meV per atom above another structure of this formula, one from the Materials Project in space group R-3."]}, "run_times": {"this_property": ["r²SCAN+U relaxation in a fixed cell, 5 runs (10 atoms, 432 k-points, spin-polarised): from 10 s (1 step) to 27 s (5 steps) on 16 vCPUs (AMD EPYC), summing to 92 s.", "r²SCAN+U single point with band energies, 3 runs (10 atoms, 432 k-points, spin-polarised): from 8 s (bands at 41 k-points) to 11 s (bands at 44 k-points) on 16 vCPUs (AMD EPYC), summing to 29 s.", "Together these used 32 vCPU-minutes."]}}